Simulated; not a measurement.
{"formula": "YTiC2", "space_group": "P6_3/mmc", "property": "relaxed structure and formation energy", "method": {"name": "r²SCAN", "program": "dft", "known_error": "On alloys and other crystals with few anions or none in our tests, it missed measured formation enthalpies by 0.05 eV per atom and volumes by 1.5% on average. Its competing phases and elements may have used any of our builds. Put on one zero, their energies agreed within 0.13 meV per atom in nine of ten, but about one magnetic run in fifty ended in another state."}, "notes": ["A learned potential took the relaxation's first steps, and DFT finished it. No distortion of lower symmetry was looked for, except any that an order of spins or orbitals brings, so the crystal may be unstable against one.", "The hull is built from a list of measured and predicted phases of these elements, in the same method. Most of those were relaxed by a learned potential and then loosely by DFT, which in a few left the potential's cell as it was.", "In our tests the cohesive energies of 22 transition metals missed by 0.4 eV per atom on average, and a compound carries its elements' errors in proportion.", "The states at the Fermi level are averaged over about 0.1 eV.", "Our list of phases has no other structure of this formula, so none was compared."], "structure": {"cell": {"a": 3.485, "c": 9.81}, "sites": [["Y", "2a", 0, 0, 0], ["Ti", "2c", "1/3", "2/3", 0.25], ["C", "4f", "1/3", "2/3", 0.6682]], "relaxed_in": "r²SCAN", "before_relaxation": {"source": "a calculated one from the Open Quantum Materials Database", "space_group": "P6_3/mmc", "cell": {"a": 3.499, "c": 9.779}, "sites": [["Y", "2a", 0, 0, 0], ["Ti", "2c", "1/3", "2/3", 0.25], ["C", "4f", "1/3", "2/3", 0.668]]}}, "values": {"formation_energy_eV_per_atom": -0.651, "energy_above_hull_meV_per_atom": 68, "cohesive_energy_eV_per_atom": 6.66, "band_gap_eV": 0.0, "states_at_fermi_level_per_eV_per_atom": 0.33, "unenhanced_sommerfeld_coefficient_mJ_per_K2_per_mol_of_atoms": 0.77, "density_g_per_cm3": 5.17, "volume_Å3_per_atom": 12.9, "magnetic_order": "none", "dimensions_of_bonding": 3, "is_polar": false, "nearest_neighbours_Å": {"C–C": 1.6, "Ti–C": 2.17, "Y–C": 2.6}, "neighbours": {"Y": "6 C at 2.60 Å, 6 Ti at 3.17 Å and 6 Y at 3.49 Å [YC₆ octahedron, angles 84 to 96°]", "Ti": "6 C at 2.17 Å, 6 Y at 3.17 Å and 6 Ti at 3.49 Å", "C": "1 C at 1.60 Å, 3 Ti at 2.17 Å and 3 Y at 2.60 Å"}, "lowest_mixture_of_other_formulas": [{"formula": "TiC", "space_group": "Fm-3m", "share_of_atoms": 0.5, "formation_energy_eV_per_atom": -0.98, "structure_is_from": "the Materials Project"}, {"formula": "Y3C4", "space_group": "P4/mnc", "share_of_atoms": 0.35, "formation_energy_eV_per_atom": -0.475, "structure_is_from": "the Materials Project"}, {"formula": "Y2C", "space_group": "R-3m", "share_of_atoms": 0.15, "formation_energy_eV_per_atom": -0.418, "structure_is_from": "the Materials Project"}], "energy_above_that_mixture_meV_per_atom": 68}, "notes_on_the_results": {"notes": ["Through its 6 C, Y shares edges with 6 Y and 6 Ti, and corners with 6 Ti. Through its 6 C, Ti shares edges with 6 Y and 6 Ti, and corners with 6 Y.", "The formation energy is relative to hcp Y (ferromagnetic in r²SCAN, unlike the real metal; the moments lower that metal by about 40 meV per Y atom), ω-Ti (lower in r²SCAN than its usual form) and graphite.", "No lower state came from starting with parallel or opposed spins. The first, coarse run had moments, which died in the relaxation."]}, "run_times": {"relaxation_and_ground_state": ["The learned potential PET-MAD, first guess at the structure, which DFT may not use (8 atoms): 13 s on 4 vCPUs (AMD EPYC).", "r²SCAN single point, 7 runs (8 atoms): from 7 s to 11 s (both of those: 400 k-points, spin-polarised, light settings) on 4 vCPUs (AMD EPYC), summing to 59 s.", "r²SCAN single point, 3 runs (16 atoms, 200 k-points, spin-polarised, light settings): 9 to 13 s each on 16 vCPUs (AMD EPYC), summing to 33 s.", "r²SCAN relaxation, 2 runs (8 atoms, 484 k-points, spin-polarised, 6 steps): 9 to 11 s each on 16 vCPUs (AMD EPYC).", "r²SCAN single point with band energies (8 atoms, 484 k-points, bands at 184 k-points): 10 s on 4 vCPUs (AMD EPYC).", "Together these used 20 vCPU-minutes."]}}